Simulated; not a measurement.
{"formula": "KNa2SbCl6", "space_group": "R3", "property": "orbital make-up of the electronic states", "method": {"name": "r²SCAN+rVV10, with Löwdin's projections of the states", "program": "our DFT code", "known_error": "In our tests on 61 crystals, our DFT code and VASP agreed within 0.05 eV on a centre and 1 point on a share nine times in ten, but another choice of orbitals often changes a share by 10 to 60% of itself, and typically moves a centre by 0.1 eV, or by 0.3 for an early metal's d and 0.7 for a metal's p."}, "notes": ["Our DFT code projects the states on free atoms' orbitals, made orthogonal by Löwdin's method, and our own script averages over energy, so counts and shares are approximate.", "A shell's centre is the mean energy of the middle 80% of its filled states, over all its element's atoms, and its marks are the means around their 10% and 90% points. Its count includes its share of the bonds, so a formally empty shell has one too.", "Energies are from the valence-band top, and states are counted down to −17 eV. A shell may have gaps between its marks, so its centre is a mean and needn't be a level. Weight in a distant band can pull a mark far out, and the centre too.", "The shares of the highest filled and the lowest empty state are means over any states that are degenerate with them. Those within 0.3 eV can differ, since a flatter band nearby can outweigh that state.", "The rest of the states lies in shells that aren't named, such as most elements' outer s, or in no orbital, as between the atoms. Most metals' empty p shells aren't projected on, so their neighbours' counts and shares take in part of that weight.", "These states are calculated without spin–orbit coupling, which would split Sb 5p.", "The remaining notes are on the crystal's structure and ground state.", "The gap of a halide in r²SCAN+rVV10 is typically 25 to 35% too narrow, by our tests.", "With spin–orbit coupling a gap in r²SCAN+rVV10 is usually too narrow, so it needn't be nearer the real one than the gap without."], "values": {"filled_shells": {"K 3p": {"electrons_per_atom": 6.0, "centre_eV": -11.95, "lower_mark_eV": -12.0, "upper_mark_eV": -11.9}, "Sb 5s": {"electrons_per_atom": 1.9, "centre_eV": -6.84, "lower_mark_eV": -11.3, "upper_mark_eV": 0.0}, "Sb 5p": {"electrons_per_atom": 1.9, "centre_eV": null, "lower_mark_eV": null, "upper_mark_eV": -3.3}, "Cl 3p": {"electrons_per_atom": 5.6, "centre_eV": -1.94, "lower_mark_eV": -3.5, "upper_mark_eV": -1.0}}, "shares_within_0.3_eV_of_the_valence_band_top_percent": {"Cl 3p": 76, "Sb 5s": 21, "Sb 5p": 1, "the rest": 2}, "shares_within_0.3_eV_of_the_conduction_band_bottom_percent": {"Sb 5p": 61, "Cl 3p": 25, "the rest": 14}, "shares_of_the_highest_filled_state_percent": {"Cl 3p": 77, "Sb 5s": 21, "Sb 5p": 1, "the rest": 2}, "shares_of_the_lowest_empty_state_percent": {"Sb 5p": 57, "Cl 3p": 23, "the rest": 20}}, "structure": {"cell": {"a": 7.123, "c": 18.829}, "sites": [["K", "3a", 0, 0, 0], ["Na", "3a", 0, 0, 0.2002], ["Na", "3a", 0, 0, 0.7184], ["Sb", "3a", 0, 0, 0.5194], ["Cl", "9b", 0.0111, 0.3461, 0.7829], ["Cl", "9b", 0.079, 0.7141, 0.2748]], "relaxed_in": "r²SCAN+rVV10", "starting_structure": "a calculated one from the Alexandria database"}, "ground_state": {"method": "r²SCAN+rVV10", "program": "our DFT code", "energy_above_hull_meV_per_atom": 35, "magnetic_order": "none"}, "notes_on_the_results": {"notes": ["Part of Sb 5p lies far down, among the s bands, which pull its lower mark down to −14.3 eV, and can pull its centre too, which comes out at −4.81 eV, so neither is given as a value.", "The highest energy at which K 3p holds most of the states is −11.92 eV, and the next band begins 3.65 eV above that."]}, "run_times": {"this_property": ["Our DFT code, r²SCAN+rVV10 single point with density of states (10 atoms, 5×5×5 k-mesh, 10×10×10 k-mesh for the density of states): 21 s on 16 vCPUs (AMD EPYC)."]}}